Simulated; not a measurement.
{"formula": "Ir2Al5", "space_group": "P6_3/mmc", "property": "electric field gradients and quadrupole couplings", "method": {"name": "r²SCAN", "program": "our DFT code", "known_error": "In our tests on 74 crystals, 83 quadrupole couplings of various elements lay typically 10% from the measured ones, and within 25% four times in five, though small ones can be far off."}, "notes": ["The gradients are for atoms at rest. Vzz is the tensor's principal value of largest size. A coupling is the size of eQVzz/h, for the isotope's tabulated quadrupole moment Q (Stone, IAEA, INDC(NDS)-0833, 2021). A site's number counts its element's sites in the structure's order. The gradients are calculated with harder PAW data than usual, which can change the gradients at elements other than Ir by about a tenth.", "Spin–orbit coupling is left out, which can move the gradients at and beside Ir. In our tests it moved some heavy elements' by next to nothing, and Bi's in Bi₂Se₃ by over half."], "caution": "Some of these results are doubtful; see the notes after them.", "values": {"sites": {"Al1": {"Vzz_1e21_V_per_m2": -2.22, "asymmetry": 0.0, "isotope": "27Al", "quadrupole_coupling_size_MHz": 7.86, "highest_NQR_line_MHz": 2.36}, "Al2": {"Vzz_1e21_V_per_m2": -4.94, "asymmetry": 0.78, "isotope": "27Al", "quadrupole_coupling_size_MHz": 17.5, "highest_NQR_line_MHz": 4.81}, "Al3": {"Vzz_1e21_V_per_m2": -3.46, "asymmetry": 0.5, "isotope": "27Al", "quadrupole_coupling_size_MHz": 12.3, "highest_NQR_line_MHz": 3.52}}}, "structure": {"cell": {"a": 7.978, "c": 7.836}, "sites": [["Ir", "2c", "1/3", "2/3", 0.25], ["Ir", "6h", 0.8683, 0.7366, 0.25], ["Al", "2a", 0, 0, 0], ["Al", "6h", 0.5252, 0.0504, 0.25], ["Al", "12k", 0.1891, 0.3782, 0.0636]], "relaxed_in": "r²SCAN", "starting_structure": "a guess, made by putting other elements into another crystal's structure, and relaxing or resizing it with learned potentials"}, "ground_state": {"method": "r²SCAN", "program": "our DFT code", "energy_above_hull_meV_per_atom": 0, "magnetic_order": "none"}, "notes_on_the_results": {"notes": ["At Ir1, a coarser mesh of k-points changes the gradient by 21%.", "By Löwdin's projections, Ir1's d orbitals hold 8.27 electrons, and dxy + dx²−y² − (dxz + dyz)/2 − dz² is −0.02, with z along the axis of Vzz; Ir2's d orbitals hold 8.20 electrons, and dxy + dx²−y² − (dxz + dyz)/2 − dz² is +0.04, with z along the axis of Vzz. These counts move charge from anions to cations, so they compare only between sites with like neighbours, and to about 0.03 electron. A positive imbalance makes Vzz more positive, but uneven p orbitals, which aren't counted, often outweigh it.", "The gradient at Ir1 and Ir2 is less sure than the known error says. In our repeats of gradients over 0.3 × 10²¹ V/m² that passed our other checks, our DFT code's and VASP's sizes differed by over a quarter at 17 of 48 sites of Ni and 12 of 44 of Ir, against 4% of all others.", "At Al1, Al2 and Al3, a coarser mesh of k-points may change the gradient by up to a quarter, or by 0.04 × 10²¹ V/m² where it is small."]}, "run_times": {"this_property": ["Our DFT code, r²SCAN single point with electric field gradients, 2 runs (28 atoms, 800 eV cutoff): 38 s (162 k-points) and 50 s (7×7×7 k-mesh) on 16 vCPUs (AMD EPYC).", "Our DFT code, r²SCAN single point (28 atoms, 7×7×7 k-mesh): 17 s on 16 vCPUs (AMD EPYC).", "Together these used 28 vCPU-minutes."]}}